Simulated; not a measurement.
{"formula": "In3AsP2", "space_group": "Cc", "property": "infrared spectrum", "method": {"name": "r²SCAN+rVV10, from the harmonic vibrations at Γ and the Born charges, with the response to a field in r²SCAN", "program": "dft", "known_error": "In our tests of r²SCAN on 200 measured infrared and Raman lines of 41 crystals, half of the frequencies were within 1.6% and nine in ten within 7%, soft ones worst, but no intensity was compared with a measurement."}, "notes": ["By symmetry, the optical modes are 16A′ + 17A″, seen in both Raman and infrared spectra.", "Only a few kinds of bond are examined in naming a mode's motion, so it may also stretch others.", "The lines are at their harmonic, transverse frequencies. Stability away from Γ wasn't calculated. Intensities are areas, averaged over directions and for a mole of the formula as it's written. A relative one has the largest as 100. Brackets give the direction of the field that is absorbed. Only the main shares of the kinetic energy are given."], "caution": "Some of these results are doubtful; see the notes after them.", "structure": {"cell": {"a": 7.286, "b": 12.624, "c": 7.284, "beta": 109.45}, "sites": [["In", "4a", 0, 0.083, 0], ["In", "4a", 0.0097, 0.2459, 0.5008], ["In", "4a", 0.0118, 0.4124, 0.0086], ["As", "4a", 0.3821, 0.0842, 0.1275], ["P", "4a", 0.3819, 0.2517, 0.6285], ["P", "4a", 0.3825, 0.417, 0.1282]], "relaxed_in": "r²SCAN+rVV10", "starting_structure": "a calculated one from the Alexandria database"}, "values": {"infrared_active_lines": 33, "strongest_line_cm-1": 299, "its_intensity_km_per_mol": 441, "total_intensity_km_per_mol": 2094, "highest_polar_longitudinal_frequency_cm-1": 340, "lines": [{"frequency_cm-1": 49, "symmetry": "A′ (⊥ b)", "relative_intensity": 0, "raman_active": true, "kinetic_energy": "In 75%, As 16%"}, {"frequency_cm-1": 49, "symmetry": "A″ (∥ b)", "relative_intensity": 0, "raman_active": true, "kinetic_energy": "In 74%, As 16%"}, {"frequency_cm-1": 60, "symmetry": "A″ (∥ b)", "relative_intensity": 0, "raman_active": true, "kinetic_energy": "In 76%, As 18%"}, {"frequency_cm-1": 64, "symmetry": "A′ (⊥ b)", "relative_intensity": 0, "raman_active": true, "kinetic_energy": "In 81%"}, {"frequency_cm-1": 70, "symmetry": "A′ (⊥ b)", "relative_intensity": 0, "raman_active": true, "kinetic_energy": "In 83%"}, {"frequency_cm-1": 71, "symmetry": "A″ (∥ b)", "relative_intensity": 0, "raman_active": true, "kinetic_energy": "In 84%"}, {"frequency_cm-1": 87, "symmetry": "A′ (⊥ b)", "relative_intensity": 0, "raman_active": true, "kinetic_energy": "In 83%"}, {"frequency_cm-1": 88, "symmetry": "A″ (∥ b)", "relative_intensity": 0, "raman_active": true, "kinetic_energy": "In 83%"}, {"frequency_cm-1": 90, "symmetry": "A′ (⊥ b)", "relative_intensity": 0, "raman_active": true, "kinetic_energy": "In 86%"}, {"frequency_cm-1": 91, "symmetry": "A″ (∥ b)", "relative_intensity": 0, "raman_active": true, "kinetic_energy": "In 86%"}, {"frequency_cm-1": 149, "symmetry": "A′ (⊥ b)", "relative_intensity": 0, "raman_active": true, "kinetic_energy": "In 96%"}, {"frequency_cm-1": 150, "symmetry": "A″ (∥ b)", "relative_intensity": 0, "raman_active": true, "kinetic_energy": "In 97%"}, {"frequency_cm-1": 154, "symmetry": "A″ (∥ b)", "relative_intensity": 0, "raman_active": true, "kinetic_energy": "In 98%"}, {"frequency_cm-1": 155, "symmetry": "A′ (⊥ b)", "relative_intensity": 0, "raman_active": true, "kinetic_energy": "In 97%"}, {"frequency_cm-1": 161, "symmetry": "A″ (∥ b)", "relative_intensity": 0, "raman_active": true, "kinetic_energy": "In 95%"}, {"frequency_cm-1": 210, "symmetry": "A″ (∥ b)", "relative_intensity": 13, "raman_active": true, "kinetic_energy": "As 76%, In 22%", "motion": "stretches In–As"}, {"frequency_cm-1": 211, "symmetry": "A′ (⊥ b)", "relative_intensity": 12, "raman_active": true, "kinetic_energy": "As 74%, In 24%", "motion": "stretches In–As"}, {"frequency_cm-1": 215, "symmetry": "A″ (∥ b)", "relative_intensity": 3, "raman_active": true, "kinetic_energy": "As 73%, In 26%", "motion": "stretches In–As"}, {"frequency_cm-1": 215, "symmetry": "A′ (⊥ b)", "relative_intensity": 32, "raman_active": true, "kinetic_energy": "As 72%, In 27%", "motion": "stretches In–As"}, {"frequency_cm-1": 222, "symmetry": "A″ (∥ b)", "relative_intensity": 16, "raman_active": true, "kinetic_energy": "As 72%, In 28%", "motion": "stretches In–As"}, {"frequency_cm-1": 222, "symmetry": "A′ (⊥ b)", "relative_intensity": 20, "raman_active": true, "kinetic_energy": "As 68%, In 31%", "motion": "stretches In–As"}, {"frequency_cm-1": 298, "symmetry": "A″ (∥ b)", "relative_intensity": 87, "raman_active": true, "kinetic_energy": "P 88%", "motion": "stretches In–P"}, {"frequency_cm-1": 299, "symmetry": "A′ (⊥ b)", "relative_intensity": 100, "raman_active": true, "kinetic_energy": "P 87%", "motion": "stretches In–P"}, {"frequency_cm-1": 302, "symmetry": "A′ (⊥ b)", "relative_intensity": 65, "raman_active": true, "kinetic_energy": "P 88%", "motion": "stretches In–P"}, {"frequency_cm-1": 305, "symmetry": "A″ (∥ b)", "relative_intensity": 15, "raman_active": true, "kinetic_energy": "P 90%", "motion": "stretches In–P"}, {"frequency_cm-1": 306, "symmetry": "A′ (⊥ b)", "relative_intensity": 25, "raman_active": true, "kinetic_energy": "P 86%", "motion": "stretches In–P"}, {"frequency_cm-1": 308, "symmetry": "A′ (⊥ b)", "relative_intensity": 47, "raman_active": true, "kinetic_energy": "P 85%", "motion": "stretches In–P"}, {"frequency_cm-1": 311, "symmetry": "A″ (∥ b)", "relative_intensity": 5, "raman_active": true, "kinetic_energy": "P 86%", "motion": "stretches In–P"}, {"frequency_cm-1": 319, "symmetry": "A″ (∥ b)", "relative_intensity": 3, "raman_active": true, "kinetic_energy": "P 93%", "motion": "stretches In–P"}, {"frequency_cm-1": 328, "symmetry": "A′ (⊥ b)", "relative_intensity": 7, "raman_active": true, "kinetic_energy": "P 88%", "motion": "stretches In–P"}, {"frequency_cm-1": 330, "symmetry": "A″ (∥ b)", "relative_intensity": 15, "raman_active": true, "kinetic_energy": "P 91%", "motion": "stretches In–P"}, {"frequency_cm-1": 333, "symmetry": "A′ (⊥ b)", "relative_intensity": 8, "raman_active": true, "kinetic_energy": "P 88%", "motion": "stretches In–P"}, {"frequency_cm-1": 335, "symmetry": "A″ (∥ b)", "relative_intensity": 1, "raman_active": true, "kinetic_energy": "P 89%", "motion": "stretches In–P"}]}, "ground_state": {"method": "r²SCAN+rVV10", "program": "dft", "energy_above_hull_meV_per_atom": 2, "magnetic_order": "none"}, "notes_on_the_results": {"notes": ["The second strongest line, at 298 cm⁻¹, is 87% as strong as the strongest, so a small error could make them change places.", "The Born charges, as means over directions and each element's atoms, are 2.57 for In, −2.31 for As and −2.70 for P.", "The remaining notes are on the crystal's structure and ground state.", "At its size, the gap in r²SCAN+rVV10 is typically 20 to 40% too narrow, by our tests, and can be under half the real one."]}, "run_times": {"this_property": ["r²SCAN+rVV10 finite-difference Γ-point phonons with their ground state (12 atoms, 5×5×5 k-mesh): 4.1 min on 16 vCPUs (AMD EPYC).", "r²SCAN DFPT permittivity and Born charges with their ground state (12 atoms, 5×5×5 k-mesh, further k-points of its own for the field's response): 3.8 min on 16 vCPUs (Intel Xeon).", "Together these used 2.1 vCPU-hours."]}}